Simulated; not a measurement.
{"formula": "CaIn7", "space_group": "Fm-3m", "property": "electric field gradients and quadrupole couplings", "method": {"name": "r²SCAN", "program": "dft", "known_error": "In our tests on 74 crystals, 83 quadrupole couplings of various elements lay typically 10% from the measured ones, and within 25% four times in five, though small ones can be far off."}, "notes": ["The gradients are for atoms at rest. Vzz is the tensor's principal value of largest size. A coupling is the size of eQVzz/h, for the isotope's tabulated quadrupole moment Q (Stone, IAEA, INDC(NDS)-0833, 2021). A site's number counts its element's sites in the structure's order.", "Spin–orbit coupling is left out, which can move the gradients at and beside In. In our tests it moved some heavy elements' by next to nothing, and Bi's in Bi₂Se₃ by over half."], "caution": "Some of these results are doubtful; see the notes after them.", "structure": {"cell": {"a": 9.424}, "sites": [["Ca", "4a", 0, 0, 0], ["In", "4b", 0.5, 0.5, 0.5], ["In", "24d", 0, 0.25, 0.25]], "relaxed_in": "r²SCAN", "starting_structure": "a calculated one from the Alexandria database"}, "values": {"sites": {"Ca": {"Vzz_1e21_V_per_m2": 0.0}, "In1": {"Vzz_1e21_V_per_m2": 0.0}, "In2": {"Vzz_1e21_V_per_m2": -6.63, "asymmetry": 0.22, "Vzz_axis": "along ⟨110⟩ (towards a neighbouring Ca)", "isotope": "115In", "quadrupole_coupling_size_MHz": 124, "highest_NQR_line_MHz": 20.5}}}, "ground_state": {"method": "r²SCAN", "program": "dft", "energy_above_hull_meV_per_atom": 31, "magnetic_order": "none"}, "notes_on_the_results": {"notes": ["By Löwdin's projections, In2's p orbital along the axis of Vzz holds 0.70 electrons, and the two across it 0.57 each on average. These counts move charge from anions to cations, so they compare only between sites with like neighbours, and to about 0.03 electron. In our tests an imbalance of under 0.2 electron followed the gradient poorly."]}, "run_times": {"this_property": ["r²SCAN single point with electric field gradients, 2 runs (8 atoms): 10 s (1,024 k-points) and 12 s (2,000 k-points) on 4 vCPUs (AMD EPYC).", "r²SCAN single point (8 atoms, 432 k-points): 10 s on 4 vCPUs (AMD EPYC).", "Together these used 2.1 vCPU-minutes."]}}